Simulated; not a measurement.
{"formula": "AgPdSnS4", "space_group": "Imma", "property": "Mössbauer parameters", "of": {"nucleus": "119Sn"}, "method": {"name": "r²SCAN", "program": "dft", "known_error": "In our tests its isomer shifts missed 27 measured ones by 0.12 mm/s on average, and its splittings were typically a quarter off, and too large for tin(II)."}, "notes": ["The parameters are for atoms at rest. Velocities are for the γ ray of 23.87 keV. The splitting has the sign of eQVzz, for the excited level's tabulated quadrupole moment Q of −132 mb (Stone, IAEA, INDC(NDS)-0833, 2021).", "The hyperfine field rests on the calculated magnetic order, leaves out its orbital and dipolar parts, and isn't given as a value. At Sb in Pd₂MnSb it was 15% too large (Phys. Rev. C 13, OSTI 7362589).", "The isomer shift is against CaSnO₃ or SnO₂, from the density at the nucleus by a straight line that is fitted to the measured shifts of 27 sites. How well it ranks similar crystals hasn't been tested.", "Spin–orbit coupling is left out, which can move the gradients at and beside Sn. In our tests it moved some heavy elements' by next to nothing, and Bi's in Bi₂Se₃ by over half.", "The gradients are those of the magnetic state, whose order, uneven filling of the orbitals or slight distortion can give a site a gradient or an asymmetry that the structure's symmetry forbids."], "caution": "The crystal's structure or ground state is in some doubt; see the notes after the results.", "structure": {"cell": {"a": 7.5, "b": 7.561, "c": 10.278}, "sites": [["Ag", "4e", 0, 0.25, 0.6409], ["Pd", "4c", 0.25, 0.25, 0.25], ["Sn", "4a", 0, 0, 0], ["S", "8h", 0, 0.0344, 0.245], ["S", "8i", 0.2367, 0.25, 0.0143]], "relaxed_in": "r²SCAN", "starting_structure": "a calculated one from the Alexandria database"}, "values": {"sites": {"Sn": {"isomer_shift_mm_per_s": 1.34, "quadrupole_splitting_mm_per_s": 0.62, "Vzz_1e21_V_per_m2": -7.41, "asymmetry": 0.15, "Vzz_axis": "at 18° to its shortest bond (to S)", "contact_hyperfine_field_T": null}}}, "ground_state": {"method": "r²SCAN", "program": "dft", "energy_above_hull_meV_per_atom": 19, "magnetic_order": "antiferromagnetic", "kind_of_order_is_decided_in_this_method": false}, "notes_on_the_results": {"notes": ["At Sn the calculation gives a contact hyperfine field of size 0.0 to 4.8 T.", "By Löwdin's projections, Sn's valence shell holds 1.22 s and 1.95 p electrons, of which the p orbital along the axis of Vzz holds 0.67 electrons, and the two across it 0.64 each on average. These counts move charge from anions to cations, so they compare only between sites with like neighbours, and to about 0.03 electron. In our tests an imbalance of under 0.2 electron followed the gradient poorly. In a few test crystals an s electron was worth about +3.6 mm/s of shift, and a p electron −0.4.", "The remaining notes are on the crystal's structure and ground state.", "The magnetic order is undecided, since the lowest states are too close to rank with confidence. Only some starts reach its moments, and DFT often gives such a metal moments that the real one lacks, so this one's may not be real."]}, "run_times": {"this_property": ["r²SCAN single point with electric field gradients, 2 runs (28 atoms, spin-polarised): 44 s (98 k-points) and 81 s (192 k-points) on 16 vCPUs (AMD EPYC).", "r²SCAN single point (28 atoms, 192 k-points, spin-polarised): 1.9 min on 16 vCPUs (AMD EPYC).", "Together these used 63 vCPU-minutes."]}}